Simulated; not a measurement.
{"material": "amorphous HfSiO₄ on InAs", "family": "amorphous insulators on silicon, germanium and other cubic channels", "design": {"channel": "InAs", "host": "Si", "guest": "Hf", "share": 0.5, "nitrogen": 0}, "what": "one periodic stack of amorphous HfSiO₄ and InAs(001), with two interfaces", "formula": "Hf27In48As40O120Si27", "method": "A stack is periodic, with two abrupt interfaces on InAs(001), and has no native oxide, interlayer, hydrogen or fixed charge. Both of the channel's faces end in In. The insulator has just enough extra anions to take the electrons of the faces' cut bonds. The insulator was melted and quenched between the faces by the learned potential PET-MAD, with every mass set to 25 u, under restraints that keep the channel whole, its back bonds free of anions, the anions apart and the film unpolarised. Then r²SCAN relaxed it for up to about eight steps at one k-point, with the channel's inner planes held, and lined up the two sides by the potentials at their atoms. The insulator's edges are medians over 6 cells of the glass alone, which PET-MAD quenched and r²SCAN relaxed. They are from PBE0 with 1/ε∞ of exact exchange, in one snapshot of PET-MAD's zero-point and 300 K vibrations. The channel's edges are HSE06's at r²SCAN's lattice, with the valence edge raised as spin–orbit coupling raises r²SCAN's. The code is our DFT code, but for the channel's lattice and spin–orbit shift and the glass's ε∞, which are VASP's.", "check_against_measurements": {"summary": "This method failed its check, against internal photoemission from one group on 12 channels and photoemission from seven groups on silicon. Between channels, a change in the insulator's conduction edge over the channel's valence edge was 0.68 eV off (root mean square), where 0.5 was allowed and predicting no change gives 0.70. A change of insulator was 0.69 eV off for electrons, against 0.64, and 0.87 for holes, against 0.92. Without silica, both were about twice as far off as predicting no change. Against internal photoemission, the conduction edges of insulators other than silica lay 0.5 eV too low on silicon, on average, and 0.5 eV too high on germanium. Barriers for holes were 0.7 eV too high on average, and Al₂O₃'s and HfO₂'s on silicon 0.9 to 2.3 eV too high. Nine of the alloy channels weren't compared, SiGe among them. The channel's gap, which the barrier for electrons subtracts, is unchecked, as are the density, the permittivity and the bonds.", "properties": {}}, "caveats": ["The potential feels no long-range field, and it sets where the ions near the interface end up, and so the interface's dipole. Melting eight pairs again in r²SCAN moved their mean barriers by up to 0.7 eV, and the standard errors leave that out.", "A stack has a gap if r²SCAN gives it over 0.3 eV at its one k-point. The others are averaged in, and the mean is unsound if they are the majority.", "By our own rule, a cell is partly crystallised if its cations' strongest Bragg peak is over half a perfect crystal's. Glassy ones have 0.15 to 0.4 of it, and some lie between.", "The hybrid's gaps of these glasses can miss those of real films by about 2 eV either way. Silica's is 9.9 eV against a measured 8.9 (Afanas'ev and Stesmans, 2000)."], "this_stack": {"electron_barrier_ev": 3.907, "hole_barrier_ev": 3.418, "r2scan_gap_at_one_k_point_ev": 1.264}, "mean_of_all_stacks": {"electron_barrier_ev": 4.222, "hole_barrier_ev": 3.103, "percent_with_a_gap": 100.0}, "partly_crystallised": false, "strongest_bragg_peak_of_the_cations": 0.148, "mean_atom_of_the_channel_faces": {"bonds_to_insulator_anions": 2.438, "bonds_to_insulator_cations": 0.062, "bonds_along_the_face": 0.0, "share_with_under_four_bonds": 0.062}, "largest_force_left_ev_angstrom": 0.566, "quench_ps": 13.8, "structure_from_learned_potential": {"lattice_angstrom": [[12.219, 0.0, 0.0], [0.0, 12.219, 0.0], [0.0, 0.0, 33.54]], "sites_fractional": [["In", 0.0016, 0.0028, 0.4349], ["In", 0.2256, 0.1954, 0.4686], ["In", 0.0258, 0.5129, 0.4449], ["In", 0.2506, 0.76, 0.4704], ["In", 0.5295, 0.0289, 0.448], ["In", 0.7536, 0.2588, 0.4532], ["In", 0.5417, 0.5389, 0.4571], ["In", 0.7956, 0.7814, 0.4459], ["As", 0.1418, 0.3591, 0.4129], ["As", 0.3724, 0.1348, 0.4114], ["As", 0.1469, 0.8702, 0.4081], ["As", 0.3764, 0.6347, 0.4187], ["As", 0.6269, 0.3856, 0.4097], ["As", 0.868, 0.1386, 0.4028], ["As", 0.6346, 0.8782, 0.4095], ["As", 0.8859, 0.6277, 0.4036], ["In", 0.0088, 0.26, 0.3631], ["In", 0.2576, 0.0051, 0.3634], ["In", 0.012, 0.7587, 0.362], ["In", 0.2568, 0.501, 0.3681], ["In", 0.5009, 0.2586, 0.3648], ["In", 0.751, 0.0029, 0.3613], ["In", 0.4964, 0.7474, 0.3664], ["In", 0.7521, 0.5022, 0.3627], ["As", 0.125, 0.125, 0.3188], ["As", 0.375, 0.375, 0.3188], ["As", 0.125, 0.625, 0.3188], ["As", 0.375, 0.875, 0.3188], ["As", 0.625, 0.125, 0.3188], ["As", 0.875, 0.375, 0.3188], ["As", 0.625, 0.625, 0.3188], ["As", 0.875, 0.875, 0.3188], ["In", 0.0, 0.0, 0.2732], ["In", 0.25, 0.25, 0.2732], ["In", 0.0, 0.5, 0.2732], ["In", 0.25, 0.75, 0.2732], ["In", 0.5, 0.0, 0.2732], ["In", 0.75, 0.25, 0.2732], ["In", 0.5, 0.5, 0.2732], ["In", 0.75, 0.75, 0.2732], ["As", 0.125, 0.375, 0.2277], ["As", 0.375, 0.125, 0.2277], ["As", 0.125, 0.875, 0.2277], ["As", 0.375, 0.625, 0.2277], ["As", 0.625, 0.375, 0.2277], ["As", 0.875, 0.125, 0.2277], ["As", 0.625, 0.875, 0.2277], ["As", 0.875, 0.625, 0.2277], ["In", 0.0, 0.25, 0.1822], ["In", 0.25, 0.0, 0.1822], ["In", 0.0, 0.75, 0.1822], ["In", 0.25, 0.5, 0.1822], ["In", 0.5, 0.25, 0.1822], ["In", 0.75, 0.0, 0.1822], ["In", 0.5, 0.75, 0.1822], ["In", 0.75, 0.5, 0.1822], ["As", 0.125, 0.125, 0.1366], ["As", 0.375, 0.375, 0.1366], ["As", 0.125, 0.625, 0.1366], ["As", 0.375, 0.875, 0.1366], ["As", 0.625, 0.125, 0.1366], ["As", 0.875, 0.375, 0.1366], ["As", 0.625, 0.625, 0.1366], ["As", 0.875, 0.875, 0.1366], ["In", 0.9997, 0.9991, 0.0899], ["In", 0.2424, 0.2608, 0.0895], ["In", 0.002, 0.5027, 0.0906], ["In", 0.2343, 0.7694, 0.0902], ["In", 0.5034, 0.996, 0.0882], ["In", 0.7505, 0.2473, 0.0932], ["In", 0.4924, 0.505, 0.095], ["In", 0.7477, 0.7597, 0.09], ["As", 0.1308, 0.3962, 0.0397], ["As", 0.3579, 0.1225, 0.044], ["As", 0.1057, 0.8781, 0.0352], ["As", 0.3684, 0.6361, 0.0542], ["As", 0.6245, 0.3835, 0.0525], ["As", 0.8754, 0.1308, 0.0456], ["As", 0.6311, 0.8785, 0.0397], ["As", 0.8973, 0.65, 0.0488], ["In", 0.9825, 0.2758, 0.0021], ["In", 0.2021, 0.0372, 0.9941], ["In", 0.9959, 0.7326, 0.9778], ["In", 0.2391, 0.5678, 0.9963], ["In", 0.5012, 0.2506, 0.0137], ["In", 0.8, 0.975, 0.9966], ["In", 0.4959, 0.7231, 0.0006], ["In", 0.7503, 0.5263, 0.0175], ["Hf", 0.2365, 0.5567, 0.6387], ["O", 0.8781, 0.4369, 0.9037], ["O", 0.1594, 0.4205, 0.6484], ["Si", 0.857, 0.311, 0.6839], ["O", 0.8741, 0.1438, 0.518], ["Hf", 0.0047, 0.1677, 0.9173], ["Si", 0.2454, 0.594, 0.8108], ["Hf", 0.8728, 0.1254, 0.7383], ["Si", 0.6799, 0.7176, 0.6653], ["O", 0.3494, 0.9153, 0.5529], ["Hf", 0.5581, 0.8978, 0.7469], ["O", 0.7359, 0.9642, 0.6379], ["O", 0.7448, 0.8483, 0.9007], ["O", 0.8675, 0.5045, 0.8249], ["Hf", 0.4014, 0.0984, 0.7179], ["Si", 0.1965, 0.9932, 0.8955], ["Hf", 0.1241, 0.5923, 0.5323], ["O", 0.0551, 0.2428, 0.6288], ["O", 0.5579, 0.7922, 0.9425], ["O", 0.8863, 0.1275, 0.5958], ["O", 0.3948, 0.5881, 0.965], ["O", 0.3485, 0.4112, 0.7694], ["O", 0.4709, 0.5218, 0.5283], ["O", 0.6538, 0.4066, 0.9093], ["Si", 0.4902, 0.9706, 0.8363], ["Si", 0.5508, 0.4249, 0.5464], ["Hf", 0.4, 0.9952, 0.6093], ["O", 0.2526, 0.0473, 0.5071], ["O", 0.7514, 0.9937, 0.5525], ["O", 0.0584, 0.1328, 0.474], ["O", 0.6907, 0.7302, 0.5556], ["Hf", 0.7857, 0.4497, 0.6012], ["Si", 0.0724, 0.9034, 0.648], ["O", 0.2473, 0.0972, 0.8711], ["Si", 0.1504, 0.1968, 0.7433], ["O", 0.7916, 0.5374, 0.5345], ["O", 0.065, 0.0174, 0.8999], ["O", 0.607, 0.0077, 0.7028], ["Hf", 0.1346, 0.4389, 0.8932], ["O", 0.4417, 0.2491, 0.7059], ["O", 0.4978, 0.5603, 0.8949], ["O", 0.8166, 0.2815, 0.7283], ["O", 0.2692, 0.9899, 0.9374], ["O", 0.0321, 0.1387, 0.7485], ["O", 0.9791, 0.8157, 0.6582], ["O", 0.8573, 0.7368, 0.845], ["O", 0.2967, 0.2707, 0.6032], ["O", 0.4723, 0.0566, 0.5095], ["O", 0.5121, 0.5911, 0.736], ["Si", 0.3905, 0.6067, 0.5553], ["O", 0.0277, 0.0301, 0.6461], ["Hf", 0.5677, 0.1932, 0.5292], ["O", 0.3771, 0.8173, 0.6257], ["Hf", 0.7271, 0.8352, 0.8358], ["Hf", 0.8982, 0.9107, 0.9047], ["Si", 0.3654, 0.9749, 0.5097], ["O", 0.0688, 0.1979, 0.5492], ["O", 0.3426, 0.6995, 0.898], ["O", 0.1751, 0.8925, 0.6784], ["O", 0.1324, 0.6254, 0.4729], ["O", 0.6603, 0.6375, 0.4821], ["Si", 0.5425, 0.1657, 0.9228], ["O", 0.3647, 0.4498, 0.6844], ["Hf", 0.7311, 0.8665, 0.5898], ["O", 0.4703, 0.3201, 0.5595], ["Si", 0.6193, 0.5263, 0.7195], ["O", 0.8916, 0.836, 0.5769], ["O", 0.6217, 0.9919, 0.8409], ["O", 0.8446, 0.3764, 0.4801], ["Si", 0.2668, 0.3557, 0.801], ["O", 0.3862, 0.8543, 0.9882], ["O", 0.2541, 0.115, 0.7408], ["O", 0.6782, 0.8222, 0.6961], ["O", 0.2234, 0.5982, 0.7636], ["Hf", 0.1575, 0.7235, 0.8947], ["O", 0.3227, 0.277, 0.8348], ["Hf", 0.1788, 0.3076, 0.5652], ["O", 0.0514, 0.5782, 0.8808], ["Hf", 0.1789, 0.9559, 0.5584], ["O", 0.8819, 0.0268, 0.9441], ["Si", 0.3556, 0.167, 0.8591], ["Si", 0.8787, 0.4389, 0.5201], ["O", 0.2134, 0.463, 0.8273], ["O", 0.1709, 0.2863, 0.7792], ["O", 0.1536, 0.4652, 0.5662], ["O", 0.9973, 0.4913, 0.5078], ["O", 0.6006, 0.3561, 0.509], ["O", 0.7729, 0.7424, 0.6328], ["O", 0.0576, 0.4509, 0.947], ["Hf", 0.4445, 0.7419, 0.8465], ["O", 0.698, 0.4816, 0.7539], ["O", 0.8708, 0.4333, 0.9868], ["O", 0.5211, 0.045, 0.9419], ["O", 0.2937, 0.6531, 0.6852], ["O", 0.1496, 0.2618, 0.7008], ["Hf", 0.3574, 0.5461, 0.7342], ["O", 0.4249, 0.8271, 0.7234], ["O", 0.8411, 0.9683, 0.8511], ["O", 0.888, 0.2537, 0.9475], ["Hf", 0.4363, 0.9104, 0.9382], ["O", 0.0904, 0.1563, 0.9707], ["O", 0.599, 0.7367, 0.8489], ["O", 0.8783, 0.3711, 0.5616], ["O", 0.3774, 0.6203, 0.8147], ["O", 0.6314, 0.4992, 0.8382], ["Si", 0.6224, 0.5162, 0.8858], ["Hf", 0.7411, 0.426, 0.8063], ["Si", 0.4251, 0.2611, 0.6007], ["O", 0.5508, 0.8918, 0.5959], ["O", 0.0143, 0.7939, 0.9137], ["O", 0.7418, 0.2896, 0.8401], ["Si", 0.0055, 0.1215, 0.5188], ["O", 0.2894, 0.6443, 0.5275], ["O", 0.1547, 0.6714, 0.9564], ["O", 0.4337, 0.1994, 0.8966], ["O", 0.6581, 0.1675, 0.8976], ["Si", 0.3812, 0.5803, 0.9174], ["O", 0.8442, 0.7238, 0.5021], ["Si", 0.9275, 0.4809, 0.9469], ["O", 0.4281, 0.0858, 0.832], ["Hf", 0.9588, 0.7074, 0.6141], ["Hf", 0.7758, 0.2971, 0.9035], ["O", 0.2524, 0.0458, 0.5996], ["O", 0.4412, 0.9023, 0.8757], ["O", 0.69, 0.6041, 0.6892], ["O", 0.9164, 0.8921, 0.4701], ["Si", 0.9667, 0.1402, 0.6335], ["O", 0.3845, 0.002, 0.6685], ["Hf", 0.3171, 0.8184, 0.6819], ["O", 0.0085, 0.6843, 0.5539], ["O", 0.8394, 0.8186, 0.9679], ["O", 0.3506, 0.5506, 0.5961], ["O", 0.2067, 0.8724, 0.8774], ["O", 0.6339, 0.1531, 0.4765], ["O", 0.5595, 0.2515, 0.9585], ["O", 0.9721, 0.378, 0.6836], ["O", 0.5619, 0.7118, 0.641], ["O", 0.1409, 0.826, 0.517], ["O", 0.4847, 0.0376, 0.7608], ["Si", 0.4647, 0.3601, 0.6815], ["O", 0.7911, 0.1145, 0.7874], ["O", 0.1091, 0.8718, 0.6019], ["Si", 0.8026, 0.1133, 0.5585], ["O", 0.8991, 0.6126, 0.9421], ["O", 0.0234, 0.9959, 0.5352], ["O", 0.6516, 0.6346, 0.9861], ["O", 0.7174, 0.6083, 0.8985], ["O", 0.4635, 0.869, 0.8053], ["O", 0.7791, 0.3583, 0.6498], ["O", 0.4698, 0.7065, 0.5668], ["O", 0.6847, 0.851, 0.7799], ["O", 0.2525, 0.2984, 0.5147], ["O", 0.8828, 0.5641, 0.6169], ["O", 0.0931, 0.2852, 0.8907], ["O", 0.6281, 0.4631, 0.5817], ["O", 0.487, 0.321, 0.636], ["O", 0.1843, 0.682, 0.8378], ["Hf", 0.7533, 0.1094, 0.843], ["Hf", 0.8875, 0.5985, 0.8713], ["Si", 0.7395, 0.6564, 0.5208], ["O", 0.8933, 0.1817, 0.6718], ["Si", 0.0858, 0.3271, 0.6667], ["Si", 0.4945, 0.7747, 0.6065], ["O", 0.8766, 0.1746, 0.8772], ["O", 0.6995, 0.1969, 0.5608], ["O", 0.8215, 0.9938, 0.7104], ["O", 0.2825, 0.4931, 0.9087], ["Hf", 0.9698, 0.8293, 0.5242], ["O", 0.5757, 0.4207, 0.6947], ["Hf", 0.7098, 0.7304, 0.9408], ["O", 0.116, 0.6466, 0.6228], ["O", 0.473, 0.1384, 0.5895], ["O", 0.3781, 0.8874, 0.4742], ["Si", 0.7172, 0.9534, 0.6848]]}, "structure_after_r2scan": {"lattice_angstrom": [[12.219, 0.0, 0.0], [0.0, 12.219, 0.0], [0.0, 0.0, 33.54]], "sites_fractional": [["In", 0.9935, 0.9893, 0.4363], ["In", 0.2319, 0.1588, 0.4708], ["In", 0.0249, 0.4901, 0.4507], ["In", 0.243, 0.7327, 0.4721], ["In", 0.5323, 0.0084, 0.4479], ["In", 0.7386, 0.2521, 0.4571], ["In", 0.5304, 0.5271, 0.4581], ["In", 0.7965, 0.7658, 0.4465], ["As", 0.1427, 0.3438, 0.4148], ["As", 0.3746, 0.117, 0.4123], ["As", 0.1423, 0.8591, 0.4101], ["As", 0.3705, 0.6227, 0.4177], ["As", 0.6204, 0.3781, 0.4107], ["As", 0.8629, 0.1325, 0.4066], ["As", 0.6373, 0.8631, 0.4085], ["As", 0.8909, 0.6118, 0.406], ["In", 0.0025, 0.2536, 0.365], ["In", 0.2496, 0.9957, 0.3641], ["In", 0.0065, 0.7515, 0.3632], ["In", 0.2483, 0.4908, 0.3686], ["In", 0.4956, 0.2518, 0.3654], ["In", 0.7494, 0.0003, 0.3622], ["In", 0.4912, 0.7409, 0.3663], ["In", 0.7488, 0.4977, 0.364], ["As", 0.125, 0.125, 0.3188], ["As", 0.375, 0.375, 0.3188], ["As", 0.125, 0.625, 0.3188], ["As", 0.375, 0.875, 0.3188], ["As", 0.625, 0.125, 0.3188], ["As", 0.875, 0.375, 0.3188], ["As", 0.625, 0.625, 0.3188], ["As", 0.875, 0.875, 0.3188], ["In", 0.0, 0.0, 0.2732], ["In", 0.25, 0.25, 0.2732], ["In", 0.0, 0.5, 0.2732], ["In", 0.25, 0.75, 0.2732], ["In", 0.5, 0.0, 0.2732], ["In", 0.75, 0.25, 0.2732], ["In", 0.5, 0.5, 0.2732], ["In", 0.75, 0.75, 0.2732], ["As", 0.125, 0.375, 0.2277], ["As", 0.375, 0.125, 0.2277], ["As", 0.125, 0.875, 0.2277], ["As", 0.375, 0.625, 0.2277], ["As", 0.625, 0.375, 0.2277], ["As", 0.875, 0.125, 0.2277], ["As", 0.625, 0.875, 0.2277], ["As", 0.875, 0.625, 0.2277], ["In", 0.0, 0.25, 0.1822], ["In", 0.25, 0.0, 0.1822], ["In", 0.0, 0.75, 0.1822], ["In", 0.25, 0.5, 0.1822], ["In", 0.5, 0.25, 0.1822], ["In", 0.75, 0.0, 0.1822], ["In", 0.5, 0.75, 0.1822], ["In", 0.75, 0.5, 0.1822], ["As", 0.125, 0.125, 0.1366], ["As", 0.375, 0.375, 0.1366], ["As", 0.125, 0.625, 0.1366], ["As", 0.375, 0.875, 0.1366], ["As", 0.625, 0.125, 0.1366], ["As", 0.875, 0.375, 0.1366], ["As", 0.625, 0.625, 0.1366], ["As", 0.875, 0.875, 0.1366], ["In", 0.9976, 0.9991, 0.0894], ["In", 0.2426, 0.2589, 0.0906], ["In", 0.0011, 0.5004, 0.0911], ["In", 0.2368, 0.7667, 0.0896], ["In", 0.4969, 0.0039, 0.0871], ["In", 0.7477, 0.248, 0.0911], ["In", 0.4916, 0.5059, 0.0939], ["In", 0.7499, 0.7573, 0.0909], ["As", 0.1222, 0.3829, 0.0416], ["As", 0.3529, 0.1282, 0.0419], ["As", 0.0992, 0.8677, 0.0369], ["As", 0.3656, 0.6316, 0.0516], ["As", 0.621, 0.3868, 0.0491], ["As", 0.8642, 0.1175, 0.0445], ["As", 0.6364, 0.8837, 0.0431], ["As", 0.8928, 0.6437, 0.0482], ["In", 0.9769, 0.2587, 0.0024], ["In", 0.193, 0.0287, 0.9972], ["In", 0.9836, 0.711, 0.9777], ["In", 0.2294, 0.5414, 0.9998], ["In", 0.4778, 0.2755, 0.0093], ["In", 0.7943, 0.9526, 0.9927], ["In", 0.5056, 0.7386, 0.0079], ["In", 0.7462, 0.5282, 0.0119], ["Hf", 0.2346, 0.502, 0.632], ["O", 0.8701, 0.4115, 0.9056], ["O", 0.1455, 0.3791, 0.6504], ["Si", 0.846, 0.2608, 0.6838], ["O", 0.877, 0.1097, 0.5211], ["Hf", 0.9948, 0.1386, 0.918], ["Si", 0.2562, 0.5697, 0.8146], ["Hf", 0.8585, 0.0838, 0.7403], ["Si", 0.6949, 0.6552, 0.6627], ["O", 0.3537, 0.8811, 0.5555], ["Hf", 0.5328, 0.837, 0.7532], ["O", 0.7453, 0.8965, 0.6455], ["O", 0.7161, 0.8712, 0.9059], ["O", 0.8474, 0.4957, 0.8288], ["Hf", 0.3705, 0.0512, 0.7205], ["Si", 0.1873, 0.9668, 0.8959], ["Hf", 0.1289, 0.5622, 0.5404], ["O", 0.0517, 0.1898, 0.6343], ["O", 0.5197, 0.7757, 0.9438], ["O", 0.8876, 0.0804, 0.5983], ["O", 0.3743, 0.5045, 0.9686], ["O", 0.3421, 0.3798, 0.7669], ["O", 0.4767, 0.4839, 0.5276], ["O", 0.6444, 0.3767, 0.9098], ["Si", 0.4765, 0.9417, 0.84], ["Si", 0.5581, 0.3891, 0.5469], ["Hf", 0.4017, 0.9559, 0.612], ["O", 0.2577, 0.0127, 0.5096], ["O", 0.7541, 0.9538, 0.5543], ["O", 0.0623, 0.1059, 0.4776], ["O", 0.6885, 0.7005, 0.5563], ["Hf", 0.7884, 0.4138, 0.6031], ["Si", 0.0731, 0.8543, 0.6503], ["O", 0.2408, 0.0661, 0.8699], ["Si", 0.1353, 0.1646, 0.7481], ["O", 0.798, 0.5151, 0.5355], ["O", 0.0559, 0.9902, 0.8978], ["O", 0.6099, 0.9065, 0.708], ["Hf", 0.1246, 0.4071, 0.8913], ["O", 0.4212, 0.1959, 0.7063], ["O", 0.4907, 0.538, 0.9008], ["O", 0.795, 0.2343, 0.7267], ["O", 0.2531, 0.9751, 0.9397], ["O", 0.0137, 0.114, 0.7532], ["O", 0.988, 0.7566, 0.6581], ["O", 0.8385, 0.7298, 0.8661], ["O", 0.3064, 0.2376, 0.6072], ["O", 0.4772, 0.0188, 0.5101], ["O", 0.5122, 0.5485, 0.7307], ["Si", 0.3983, 0.5663, 0.5569], ["O", 0.0196, 0.9772, 0.6509], ["Hf", 0.5703, 0.1544, 0.5318], ["O", 0.3837, 0.7765, 0.627], ["Hf", 0.712, 0.8221, 0.8409], ["Hf", 0.8891, 0.8808, 0.9047], ["Si", 0.3695, 0.9382, 0.5116], ["O", 0.071, 0.1726, 0.5517], ["O", 0.3284, 0.6603, 0.9092], ["O", 0.1728, 0.8444, 0.682], ["O", 0.132, 0.599, 0.4796], ["O", 0.659, 0.6113, 0.4828], ["Si", 0.5316, 0.1489, 0.9238], ["O", 0.3648, 0.4016, 0.6831], ["Hf", 0.7347, 0.8279, 0.5921], ["O", 0.4807, 0.2845, 0.5629], ["Si", 0.6175, 0.4746, 0.7178], ["O", 0.8958, 0.8045, 0.5795], ["O", 0.6088, 0.9657, 0.8408], ["O", 0.8501, 0.3629, 0.4789], ["Si", 0.2614, 0.3293, 0.8001], ["O", 0.3876, 0.8697, 0.9987], ["O", 0.2312, 0.0731, 0.7485], ["O", 0.7255, 0.7377, 0.6988], ["O", 0.2471, 0.581, 0.7669], ["Hf", 0.1528, 0.693, 0.8982], ["O", 0.318, 0.2488, 0.8334], ["Hf", 0.1935, 0.268, 0.5664], ["O", 0.0439, 0.5499, 0.8821], ["Hf", 0.1824, 0.9217, 0.5611], ["O", 0.8883, 0.0024, 0.9445], ["Si", 0.3472, 0.1378, 0.8573], ["Si", 0.8808, 0.4129, 0.5217], ["O", 0.2137, 0.4374, 0.8263], ["O", 0.1602, 0.2601, 0.7813], ["O", 0.1735, 0.4252, 0.5698], ["O", 0.0065, 0.4551, 0.5144], ["O", 0.6107, 0.3157, 0.5114], ["O", 0.7815, 0.6755, 0.6272], ["O", 0.0536, 0.4139, 0.9472], ["Hf", 0.4362, 0.716, 0.8622], ["O", 0.6987, 0.4539, 0.7545], ["O", 0.8669, 0.4121, 0.9894], ["O", 0.5129, 0.0346, 0.9475], ["O", 0.2828, 0.6029, 0.6796], ["O", 0.1467, 0.2228, 0.7044], ["Hf", 0.3554, 0.5119, 0.7295], ["O", 0.4071, 0.7581, 0.7272], ["O", 0.8312, 0.9438, 0.8499], ["O", 0.8801, 0.2301, 0.9484], ["Hf", 0.4155, 0.9103, 0.9447], ["O", 0.0833, 0.1411, 0.9711], ["O", 0.5948, 0.7261, 0.8699], ["O", 0.8657, 0.3348, 0.5603], ["O", 0.3832, 0.5964, 0.8275], ["O", 0.6142, 0.4778, 0.8407], ["Si", 0.6122, 0.4889, 0.8887], ["Hf", 0.7282, 0.4084, 0.8094], ["Si", 0.4346, 0.2223, 0.6034], ["O", 0.5542, 0.8575, 0.5969], ["O", 0.0135, 0.7711, 0.9163], ["O", 0.7392, 0.269, 0.8408], ["Si", 0.0089, 0.0927, 0.5221], ["O", 0.294, 0.6066, 0.5316], ["O", 0.1452, 0.6448, 0.9603], ["O", 0.4238, 0.1691, 0.8954], ["O", 0.6469, 0.1452, 0.8985], ["Si", 0.3684, 0.5332, 0.9221], ["O", 0.8391, 0.7047, 0.5024], ["Si", 0.9254, 0.4504, 0.9485], ["O", 0.4186, 0.0563, 0.8296], ["Hf", 0.9577, 0.6619, 0.6113], ["Hf", 0.7694, 0.2714, 0.9042], ["O", 0.2565, 0.013, 0.6021], ["O", 0.4289, 0.8889, 0.882], ["O", 0.684, 0.5309, 0.68], ["O", 0.9174, 0.8726, 0.4721], ["Si", 0.9626, 0.089, 0.6375], ["O", 0.3766, 0.9528, 0.6718], ["Hf", 0.3134, 0.7684, 0.6814], ["O", 0.9978, 0.6519, 0.5511], ["O", 0.828, 0.7945, 0.9608], ["O", 0.3677, 0.5017, 0.5972], ["O", 0.2071, 0.842, 0.8825], ["O", 0.6365, 0.1243, 0.4781], ["O", 0.5424, 0.2441, 0.9564], ["O", 0.9621, 0.3252, 0.6869], ["O", 0.5742, 0.6812, 0.6422], ["O", 0.1412, 0.7946, 0.5205], ["O", 0.4641, 0.9824, 0.7582], ["Si", 0.4596, 0.3073, 0.6847], ["O", 0.7718, 0.0849, 0.7884], ["O", 0.1175, 0.8346, 0.6045], ["Si", 0.8051, 0.0735, 0.5606], ["O", 0.9028, 0.5815, 0.9441], ["O", 0.0288, 0.9677, 0.5389], ["O", 0.6461, 0.6427, 0.9832], ["O", 0.7085, 0.5765, 0.9025], ["O", 0.4515, 0.8299, 0.8143], ["O", 0.7771, 0.3093, 0.6474], ["O", 0.4767, 0.6665, 0.5688], ["O", 0.6604, 0.792, 0.7871], ["O", 0.272, 0.2559, 0.5176], ["O", 0.9071, 0.509, 0.6174], ["O", 0.0808, 0.2553, 0.8887], ["O", 0.6324, 0.4338, 0.5819], ["O", 0.4993, 0.2711, 0.6402], ["O", 0.1846, 0.6511, 0.8413], ["Hf", 0.742, 0.0859, 0.8445], ["Hf", 0.8784, 0.5753, 0.8779], ["Si", 0.7391, 0.6304, 0.5209], ["O", 0.8822, 0.1292, 0.674], ["Si", 0.0783, 0.2813, 0.6696], ["Si", 0.5021, 0.7384, 0.6076], ["O", 0.8656, 0.1464, 0.8786], ["O", 0.7002, 0.1542, 0.564], ["O", 0.822, 0.9375, 0.7187], ["O", 0.2757, 0.4522, 0.9039], ["Hf", 0.9689, 0.8021, 0.5256], ["O", 0.5691, 0.3563, 0.7047], ["Hf", 0.673, 0.7266, 0.9299], ["O", 0.1296, 0.6027, 0.6077], ["O", 0.4746, 0.0984, 0.5908], ["O", 0.3762, 0.8495, 0.4766], ["Si", 0.7308, 0.873, 0.6927]]}, "definitions": "The barrier for holes is the channel's valence edge less the insulator's, and that for electrons is the insulator's conduction edge less the channel's. By our own rule, the glass's valence edge passes over one filled level for every 20 anions, which in oxides usually puts it 0.2 to 0.7 eV under the highest, and with nitrogen can put it further. Its conduction edge passes over up to as many empty levels that are spread over fewer than ten atoms.", "run_times": ["r²SCAN and HSE06 on the channel's crystal in our DFT code (8 atoms): 52 s on 16 vCPUs (AMD EPYC).", "melt, quench and vibrations of the glass with PET-MAD, 6 runs (108 atoms): 848 to 2,033 s each on 4 vCPUs (AMD EPYC, Intel Xeon).", "r²SCAN relaxation of the glass in our DFT code, 6 runs (108 atoms): 125 to 521 s each on 16 vCPUs (AMD EPYC, Intel Xeon).", "levels of the glass in our DFT code, once with HSE06 and twice with dielectric-dependent PBE0, 6 runs (108 atoms): 339 to 556 s each on 16 vCPUs (AMD EPYC).", "melt and quench of the insulator on the channel with PET-MAD, 10 runs (262 atoms): 692 to 3,668 s each on 16 vCPUs (AMD EPYC, Intel Xeon).", "r²SCAN relaxation of the stack in our DFT code, 10 runs (262 atoms): 321 to 1,070 s each on 16 vCPUs (AMD EPYC, Intel Xeon)."]}